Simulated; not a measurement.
{"property": "hyperfine couplings of a paramagnetic defect, as ESR and ENDOR would see them", "host": "zinc-blende GaP", "formula": "GaP", "defect": "a vacancy of Ga next to a vacancy of P", "symbol": "v_Ga–v_P", "charge": -3, "spin_S": "1/2", "method": "Every coupling is calculated by DFT, and not measured, in the plane-wave PAW program VASP 6.6.1 (a patched build), with the tensors as in Szász, Hornos, Marsman and Gali (Phys. Rev. B 88, 075202). Each is under its method's name: the screened hybrid HSE06; DD-PBE0, an unscreened hybrid with a share of 1/ε∞ = 0.107 of exact exchange (with ε∞ from r²SCAN in our DFT code); the meta-GGA r²SCAN; or the GGA PBEsol. With less exact exchange a trapped carrier tends to spread further. The cell has 216 sites, on r²SCAN's lattice from our DFT code, with one mean-value k-point, a cutoff of 280 eV and the PAW files Ga_GW and P_GW. The starting structure and the spin came from an earlier search over sites, shapes and spins, in r²SCAN and HSE06 in our DFT code. HSE06 relaxed it at that spin, aiming at forces under 0.05 eV/Å. Each method was then made self-consistent at that one structure and spin, from HSE06's orbitals. To show the one k-point's error, which is probably smaller in the hybrids, PBEsol was also run on a 2×2×2 Monkhorst–Pack mesh. It leaves out the frozen core's polarisation at Ga and P. No quadrupole coupling is given for Ga, as the field gradient there depends too much on the PAW file or on spin–orbit coupling. The calculation is scalar-relativistic, with no spin–orbit coupling, and so has no g shift and no orbital term. It has no vibrations either. Nuclear spins, moments and abundances are from EasySpin's table, after Stone (IAEA INDC(NDS)-0658 and 0650).", "lab_check": "For nuclei other than transition-metal guests' own, the method passed its check against 73 measured couplings of 45 centres: HSE06's median error in a coupling's size was 7%, with 65 within 30%. DD-PBE0's was 7%, r²SCAN's 10% and PBEsol's 19%. HSE06's median error in 16 measured quadrupole couplings' sizes was 8%, and 58 of 71 centres had the point group of their source's model. Signs weren't checked, and many of the measured values were read from abstracts or from others' tables. Another 8 measured centres have no finished calculation.", "known_error": "In tests in HSE06 on a few centres, the largest coupling of the atom with the most spin changed by up to 7% in a cell twice as large (5 centres, in SiC, AlN, Si₃N₄ and HfO₂), by up to 3% with a higher cutoff and finer grids (9 centres), and by under 1% when relaxed further (10). In the first two of those tests, weaker couplings changed by up to 11% and 6%. All of those were at the Γ point. For five more centres in smaller cells of InGaZnO₄, In₂O₃ and ZnO, three of them at a mean-value point, the higher cutoff and finer grids changed none by over 4%. In narrower gaps the spin reaches further, and the errors are larger: for Se⁺ in Si, in PBEsol, 512 sites on a mesh changed the nearest Si's coupling by about 20%, and a weaker one by over a factor of two. Each PAW file was tested on a few small radicals or free ions, against all-electron X2C in PySCF in the same functional, with the coupling's operator by our own code. Each isotope below has VASP's error in a for the worst test with s-like spin, and for the worst with pure p or d spin, whose a comes from polarisation alone, where there was such a test. Those errors are percentages of the all-electron HSE06 value, and a positive one lies on the side away from zero. With p or d spin, much of r²SCAN's and PBEsol's difference from HSE06 in a is this error in the core's treatment, so b and the atoms' spins compare the functionals more fairly. The field gradients weren't tested in that way. Quadrupole couplings of B, Zn, Ga, Ge and In may be somewhat off. Searching 61 defects again, with three times the random moves, found a lower state at 7 of their 183 stable charges (4%).", "definitions": "Couplings are for H = S·A·I, with the state's whole spin S, and include the sign of the isotope's magnetic moment. The isotropic part a is the contact term. The axial part b is half of the dipolar principal value of largest size, so an axial tensor has a + 2b along its axis and a − b across it. At g = 2, 28.0 MHz splits a line by 1 mT. Vzz is the electric field gradient's principal value of largest size, and η is |Vxx − Vyy|/|Vzz|. In the methods other than HSE06, b and Vzz are from the principal values whose axes lie nearest to HSE06's. An atom's spin is the net spin, in electrons, of all the space that is nearer to it than to any other atom, so a vacancy's is shared among its neighbours. The parts by angular momentum are those within its PAW sphere, which misses much of a diffuse orbital and can take in some of a neighbour's. Places are in Å from the defect's middle. They and the axes are in the Cartesian frame of the primitive cell below. A small v is a vacancy.", "structure_in_HSE06": {"in_words": "A 4-fold site of P is empty. A 4-fold site of Ga is empty. The two empty sites are 2.36 Å apart. Of the host's other atoms, these have drawn together: Ga–Ga from 3.86 to 2.82 Å.", "atoms_as_element_x_y_z_spin": ["Ga 1.66 1.97 -0.32 0.05", "Ga -0.33 1.97 1.67 0.05", "P -1.90 -1.92 0.54 0.00", "P -1.90 0.56 -1.90 0.00", "P 0.55 -1.92 -1.90 0.00", "Ga 1.96 -0.61 1.95 0.42"]}, "spin_on_all_atoms_by_element": {"HSE06": {"Ga": 0.66, "P": 0.34}, "DD-PBE0": {"Ga": 0.64, "P": 0.36}, "r²SCAN": {"Ga": 0.64, "P": 0.36}, "PBEsol": {"Ga": 0.62, "P": 0.37}, "PBEsol on the mesh": {"Ga": 0.61, "P": 0.39}}, "isotopes": {"⁶⁹Ga": {"I": "3/2", "γ/2π_MHz/T": 10.248, "Q_barn": 0.171, "natural_abundance_percent": 60.108, "tests_on_radicals": {"with s-like spin": {"all_electron_a_in_HSE06_MHz": 1783, "VASP's_error_percent": {"HSE06": 1, "r²SCAN": -4, "PBEsol": 1}}, "with pure p spin": {"all_electron_a_in_HSE06_MHz": -310, "VASP's_error_percent": {"HSE06": 6, "r²SCAN": 39, "PBEsol": 2}}, "VASP's_error_in_b_in_HSE06_percent": 3}}, "³¹P": {"I": "1/2", "γ/2π_MHz/T": 17.251, "natural_abundance_percent": 100.0, "tests_on_radicals": {"with s-like spin": {"all_electron_a_in_HSE06_MHz": 1159, "VASP's_error_percent": {"HSE06": 2, "r²SCAN": -4, "PBEsol": 3}}, "with pure p spin": {"all_electron_a_in_HSE06_MHz": 131, "VASP's_error_percent": {"HSE06": 14, "r²SCAN": -21, "PBEsol": 31}}, "VASP's_error_in_b_in_HSE06_percent": -1}}}, "about_the_shells": "No symmetry was imposed on the runs. The approximate point group has those of the crystal's operations that keep the nearby atoms within 0.07 Å (0.2 Å in a flexible network, if its bonds match), and the main spins and their couplings within 15%, in HSE06 or on a mesh if one was run. Spins and tensors are averaged over it, since the supercell and its k-point often have less symmetry than the defect. Where they split like nuclei by more than that, the group found is too low. A shell is the nuclei of one element that lie about as far from the defect's middle and whose principal values match within about 5% of the largest, by symmetry or by chance. Its values are their mean, and its place, neighbours and axis are those of one of them. Only the defect's own atoms, those with the most spin and the most strongly coupled are given, and none that lies nearly as close to the defect's image in the next cell. The values are for one frozen structure, whose spin can be gathered on fewer atoms than ESR finds. A real centre that hops or tunnels between like distortions shows their average, and one on another of the host's sites may differ.", "approximate_point_group": "Cs", "shells": [{"nucleus": "⁶⁹Ga", "count": 1, "role": "the one with the most spin in HSE06", "place_Å": "1.96 -0.61 1.95", "neighbours": "3 P at 2.39 to 2.41 Å", "spin_on_each_atom": {"HSE06": 0.416, "DD-PBE0": 0.387, "r²SCAN": 0.406, "PBEsol": 0.347, "PBEsol on the mesh": 0.344}, "spin_in_its_sphere_in_HSE06": {"s": 0.151, "p": 0.182, "d": -0.002}, "isotropic_a_MHz": {"HSE06": 2384, "DD-PBE0": 2231, "r²SCAN": 2275, "PBEsol": 2005, "PBEsol on the mesh": 1955}, "axial_b_MHz": {"HSE06": 73.2, "DD-PBE0": 67.7, "r²SCAN": 73.7, "PBEsol": 59.3, "PBEsol on the mesh": 59.4}, "principal_values_in_HSE06_MHz": [2530, 2311, 2310], "axis_of_b_in_HSE06": "-0.56 0.61 -0.56"}, {"nucleus": "⁶⁹Ga", "count": 2, "place_Å": "-0.33 1.97 1.67", "from_the_nearest_atom_with_the_most_spin_Å": 3.46, "neighbours": "3 P at 2.42 to 2.53 Å and 1 Ga at 2.82 Å", "spin_on_each_atom": {"HSE06": 0.052, "DD-PBE0": 0.052, "r²SCAN": 0.048, "PBEsol": 0.053, "PBEsol on the mesh": 0.055}, "spin_in_its_sphere_in_HSE06": {"s": 0.016, "p": 0.011, "d": 0.01}, "isotropic_a_MHz": {"HSE06": 259, "DD-PBE0": 259, "r²SCAN": 265, "PBEsol": 252, "PBEsol on the mesh": 295}, "axial_b_MHz": {"HSE06": 10.6, "DD-PBE0": 9.37, "r²SCAN": 11.6, "PBEsol": 7.8, "PBEsol on the mesh": 7.81}, "principal_values_in_HSE06_MHz": [280, 253, 243], "axis_of_b_in_HSE06": "-0.47 -0.22 0.85"}, {"nucleus": "³¹P", "count": 1, "place_Å": "3.40 0.66 3.40", "from_the_nearest_atom_with_the_most_spin_Å": 2.41, "neighbours": "4 Ga at 2.35 to 2.41 Å", "spin_on_each_atom": {"HSE06": 0.059, "DD-PBE0": 0.059, "r²SCAN": 0.059, "PBEsol": 0.056, "PBEsol on the mesh": 0.055}, "spin_in_its_sphere_in_HSE06": {"s": 0.007, "p": 0.021, "d": 0.003}, "isotropic_a_MHz": {"HSE06": 150, "DD-PBE0": 145, "r²SCAN": 154, "PBEsol": 141, "PBEsol on the mesh": 131}, "axial_b_MHz": {"HSE06": 14.5, "DD-PBE0": 14.4, "r²SCAN": 14.2, "PBEsol": 13.2, "PBEsol on the mesh": 13.1}, "principal_values_in_HSE06_MHz": [179, 137, 134], "axis_of_b_in_HSE06": "0.64 0.42 0.64"}, {"nucleus": "⁶⁹Ga", "count": 2, "place_Å": "4.74 -3.40 2.03", "from_the_nearest_atom_with_the_most_spin_Å": 3.95, "neighbours": "4 P at 2.35 to 2.37 Å", "spin_on_each_atom": {"HSE06": 0.025, "DD-PBE0": 0.025, "r²SCAN": 0.025, "PBEsol": 0.026, "PBEsol on the mesh": 0.025}, "spin_in_its_sphere_in_HSE06": {"s": 0.009, "p": 0.01, "d": 0.004}, "isotropic_a_MHz": {"HSE06": 146, "DD-PBE0": 153, "r²SCAN": 148, "PBEsol": 160, "PBEsol on the mesh": 139}, "axial_b_MHz": {"HSE06": 5.55, "DD-PBE0": 5.35, "r²SCAN": 5.77, "PBEsol": 4.94, "PBEsol on the mesh": 5.02}, "principal_values_in_HSE06_MHz": [157, 141, 139], "axis_of_b_in_HSE06": "0.39 -0.35 0.85"}, {"nucleus": "³¹P", "count": 2, "place_Å": "0.68 -2.05 3.36", "from_the_nearest_atom_with_the_most_spin_Å": 2.39, "neighbours": "4 Ga at 2.35 to 2.39 Å", "spin_on_each_atom": {"HSE06": 0.058, "DD-PBE0": 0.058, "r²SCAN": 0.058, "PBEsol": 0.056, "PBEsol on the mesh": 0.056}, "spin_in_its_sphere_in_HSE06": {"s": 0.006, "p": 0.021, "d": 0.003}, "isotropic_a_MHz": {"HSE06": 125, "DD-PBE0": 121, "r²SCAN": 130, "PBEsol": 114, "PBEsol on the mesh": 109}, "axial_b_MHz": {"HSE06": 15.0, "DD-PBE0": 15.0, "r²SCAN": 14.8, "PBEsol": 13.9, "PBEsol on the mesh": 14.6}, "principal_values_in_HSE06_MHz": [155, 112, 108], "axis_of_b_in_HSE06": "0.45 0.66 -0.61"}, {"nucleus": "³¹P", "count": 2, "place_Å": "0.64 3.37 -2.01", "from_the_nearest_atom_with_the_most_spin_Å": 5.77, "neighbours": "4 Ga at 2.34 to 2.42 Å", "spin_on_each_atom": {"HSE06": 0.034, "DD-PBE0": 0.034, "r²SCAN": 0.037, "PBEsol": 0.034, "PBEsol on the mesh": 0.036}, "spin_in_its_sphere_in_HSE06": {"s": 0.006, "p": 0.015, "d": 0.001}, "isotropic_a_MHz": {"HSE06": 124, "DD-PBE0": 123, "r²SCAN": 132, "PBEsol": 127, "PBEsol on the mesh": 113}, "axial_b_MHz": {"HSE06": 9.91, "DD-PBE0": 9.7, "r²SCAN": 10.3, "PBEsol": 9.27, "PBEsol on the mesh": 10.7}, "principal_values_in_HSE06_MHz": [144, 115, 113], "axis_of_b_in_HSE06": "0.58 -0.52 0.63"}, {"nucleus": "⁶⁹Ga", "count": 1, "place_Å": "4.76 -0.68 4.76", "from_the_nearest_atom_with_the_most_spin_Å": 3.98, "neighbours": "4 P at 2.35 to 2.37 Å", "spin_on_each_atom": {"HSE06": 0.024, "DD-PBE0": 0.025, "r²SCAN": 0.024, "PBEsol": 0.025, "PBEsol on the mesh": 0.024}, "spin_in_its_sphere_in_HSE06": {"s": 0.008, "p": 0.011, "d": 0.004}, "isotropic_a_MHz": {"HSE06": 126, "DD-PBE0": 132, "r²SCAN": 128, "PBEsol": 137, "PBEsol on the mesh": 116}, "axial_b_MHz": {"HSE06": 5.56, "DD-PBE0": 5.35, "r²SCAN": 5.71, "PBEsol": 5.0, "PBEsol on the mesh": 4.96}, "principal_values_in_HSE06_MHz": [137, 121, 119], "axis_of_b_in_HSE06": "-0.40 0.83 -0.40"}, {"nucleus": "³¹P", "count": 2, "place_Å": "6.13 -4.77 0.68", "from_the_nearest_atom_with_the_most_spin_Å": 6.03, "neighbours": "4 Ga at 2.36 to 2.37 Å", "spin_on_each_atom": {"HSE06": 0.016, "DD-PBE0": 0.017, "r²SCAN": 0.018, "PBEsol": 0.018, "PBEsol on the mesh": 0.019}, "spin_in_its_sphere_in_HSE06": {"s": 0.003, "p": 0.007}, "isotropic_a_MHz": {"HSE06": 62.0, "DD-PBE0": 66.8, "r²SCAN": 66.9, "PBEsol": 75.9, "PBEsol on the mesh": 61.9}, "axial_b_MHz": {"HSE06": 4.39, "DD-PBE0": 4.59, "r²SCAN": 4.66, "PBEsol": 4.54, "PBEsol on the mesh": 5.37}, "principal_values_in_HSE06_MHz": [70.7, 58.2, 56.9], "axis_of_b_in_HSE06": "-0.57 0.56 0.61"}], "agreement_between_methods": {"about": "Each is against HSE06. The overlap is 1 − Σ|s − s′|/Σ(|s| + |s′|) over all atoms, and is 1 where their spins are the same. The counts and the mean are over the shells above that have a principal value of 5 MHz or more in HSE06, and the mean is of the changes' sizes, in the principal value whose axis lies nearest to that of HSE06's largest.", "DD-PBE0": {"overlap_of_the_atoms'_spins": 0.97, "shells_with_the_same_sign_of_a": "8 of 8", "same_strongest_shell": true, "mean_change_in_the_largest_principal_value_percent": 4}, "r²SCAN": {"overlap_of_the_atoms'_spins": 0.97, "shells_with_the_same_sign_of_a": "8 of 8", "same_strongest_shell": true, "mean_change_in_the_largest_principal_value_percent": 4}, "PBEsol": {"overlap_of_the_atoms'_spins": 0.92, "shells_with_the_same_sign_of_a": "8 of 8", "same_strongest_shell": true, "mean_change_in_the_largest_principal_value_percent": 9}}, "host_crystal": {"space_group": "F-43m", "primitive_cell_Å": ["2.7260 -2.7260 0.0000", "-2.7260 0.0000 -2.7260", "2.7260 2.7260 0.0000"], "supercell_matrix": [[-3, -6, -3], [-3, 0, 3], [-3, 0, -3]], "nearest_image_Å": 16.4}, "run_times": ["a rough start in PBEsol or PBEsol+U, an HSE06 relaxation, and the couplings in HSE06 and then in the three other methods, and in PBEsol on a mesh, in VASP (214 atoms): 4,292 s on 32 vCPUs (AMD EPYC)."]}